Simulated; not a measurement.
{"formula": "CoNbO4", "space_group": "C2/m", "property": "point defect", "of": {"defect": "interstitial O"}, "method": {"name": "DD-RSH-CAM supercell at one k-point, with the atoms held where r²SCAN left them after a search in PBEsol, and corrected for its size", "program": "VASP 6.6.1, with our DFT code for the band gap and the permittivities, and pydefect 0.10.1 for the correction"}, "notes": ["Charges from 0 to −2 were calculated, in a supercell of 96 atoms whose images lie 10.0 Å apart. There, at one mean-value k-point, away from Γ, VASP relaxed seven defect structures with PBEsol, and then, with r²SCAN, the best at each charge that the defect held. A relaxation stops, often at its first step in the second functional, once it is predicted to gain under 4 meV more in the first or 8 meV in the second, and that gain is counted. One that runs out of steps may have up to 50 meV left. The size correction (after Kumagai and Oba) uses a static permittivity of 8.9 to 18.2 by axis.", "Only its likeliest places were calculated, so a lower one may have been missed. Only the nearest neighbours are listed, so longer bonds may be left out. The host's Co may turn high-spin beside a defect, which wasn't sought, so lower states may have been missed.", "The remaining notes are on the crystal's structure and ground state.", "The gap in r²SCAN is typically 20 to 30% too narrow, by our tests."], "caution": "Some of these results are doubtful; see the notes after them.", "structure": {"cell": {"a": 12.076, "b": 3.794, "c": 6.447, "beta": 107.84}, "sites": [["Co", "4i", 0.2047, 0, 0.3278], ["Nb", "4i", 0.1048, 0, 0.7371], ["O", "4i", 0.0571, 0, 0.3623], ["O", "4i", 0.1438, 0, 0.0272], ["O", "4i", 0.2635, 0, 0.6384], ["O", "4i", 0.3582, 0, 0.3021]], "relaxed_in": "r²SCAN", "starting_structure": "a measured one from the Crystallography Open Database"}, "values": {"host_band_gap_eV": 5.52, "stable_charges": null, "transition_levels": [{"charges": "0/-2", "above_valence_band_eV": null, "below_conduction_band_eV": null}]}, "ground_state": {"method": "r²SCAN", "program": "our DFT code", "energy_above_hull_meV_per_atom": 38, "magnetic_order": "none"}, "notes_on_the_results": {"notes": ["VASP then ran DD-RSH-CAM on two of the defect's structures and on the perfect cell, with the atoms held. Those are the states that were stable in r²SCAN or might become so, and the hybrid hasn't tested any other charge. The valence-band top is the perfect cell's highest level, moved by r²SCAN's step from its k-point to the true top, and the gap of 5.5 eV is DD-RSH-CAM's by our DFT code. DD-RSH-CAM's share of exact exchange falls from 100% at short range to 14% at long range, which is the inverse of the crystal's electronic permittivity, and is half way between at 0.4 Å. Where a band edge is made of d levels whose shell isn't full, DD-RSH-CAM's gap can be far too wide: by 1 to 3 eV in the monoxides from MnO to NiO (Liu et al., 2020, J. Phys.: Condens. Matter 32, 015502). In our tests it is 0.7 eV too wide in TiO₂, whose shell is empty, and in LiCoO₂, whose cobalt has no moment, it is 6.5 eV where HSE06 gives 4.2.", "As the Fermi level rises through the gap, the defect's charge seems to go from 0 to −2. (0/−2) isn't settled: at a charge of −1, not every starting structure settled in the search for a distortion that traps its hole. Whatever that state's energy, the charges 0 and −2 cross 3.60 eV above the valence-band top and 1.92 eV below the conduction-band bottom. The charge of 0 may not be stable at all, since the state at a charge of −1 may lie lower. No positive state was found to be stable in the gap.", "Counting from the valence-band top, the study from r²SCAN's energies, in HSE06's gap of 3.4 eV, has (0/−2) unsettled at 2.30 eV.", "At a charge of −2, it has 2 Nb at 2.01 Å and 1 O at 2.23 Å. At a charge of 0, it has 1 O at 1.50 Å.", "At a charge of 0, DD-RSH-CAM leaves a force of 1.8 eV/Å, net of any in the perfect cell, on an atom, so that state might gain up to some tenths of an eV by relaxing.", "No run was made at a positive charge, since the search stops where PBEsol shows no level of the defect's own for more holes, so such a state isn't ruled out. Not every starting structure settled in the search for a distortion that traps a hole at a charge of −2, so a lower state at a charge of −1 may have been missed.", "The remaining notes are on the crystal's structure and ground state.", "Learned potentials relaxed some other structures of this formula and put them higher, and DFT didn't calculate them, so one may still be lower."], "on_the_method": {"known_error": "This sort of defect wasn't checked systematically, but donors' levels deeper than 0.1 eV were 0.4 eV from measured ones on average, and anion vacancies' 0.2 eV."}}, "run_times": {"this_property": ["Our DFT code, r²SCAN DFPT permittivity and Born charges with their ground state (12 atoms, 160 k-points, further k-points of its own for the field's response): 84 s on 16 vCPUs (AMD EPYC).", "Our DFT code, RPA@r²SCAN dielectric matrix at one q-point with its ground state (12 atoms, 6 k-points, 1,262 empty bands, 150 eV screening cutoff): 23 s on 16 vCPUs (AMD EPYC).", "Our DFT code, DD-RSH-CAM single point (12 atoms, 135 k-points): 97 s on 16 vCPUs (AMD EPYC).", "Our DFT code, DD-RSH-CAM's screened stand-in single point with band energies (12 atoms, 135 k-points, bands at 4 k-points): 2.1 min on 16 vCPUs (AMD EPYC).", "Our DFT code, r²SCAN single point (12 atoms, 72 k-points): 6 s on 4 vCPUs (AMD EPYC).", "Our DFT code, HSE06 single point with band energies (12 atoms, 135 k-points, bands at 4 k-points): 2.2 min on 16 vCPUs (AMD EPYC).", "Our DFT code, r²SCAN single point with band energies (12 atoms, 128 k-points, bands at 4 k-points): 12 s on 4 vCPUs (AMD EPYC).", "Our DFT code, r²SCAN DFPT Γ-point phonons, permittivity and Born charges with their ground state (12 atoms, 160 k-points, further k-points of its own for the field's response): 1.7 min on 16 vCPUs (AMD EPYC).", "pydefect, finite-size charge corrections, 12 runs: 2 to 6 s each on 4 vCPUs, summing to 36 s.", "Its runs, timed or not, include those on the perfect crystal, and the semilocal search for the defect's structures."]}}